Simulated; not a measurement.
{"formula": "CuSO4", "space_group": "Pnma", "property": "relaxed structure and ground state", "method": {"name": "AM05", "program": "VASP 6.6.1", "in_general": "The crystal is relaxed with density functional theory in VASP, a plane-wave PAW code, using AM05, a GGA functional, with spin. DFT starts from a learned potential's guess (PET-MAD or PET-OMat) where that lies near the starting structure, and from the starting structure too where the guess goes far. A few collinear magnetic orders are tried wherever a moment survives, and the relaxation keeps the starting symmetry unless such an order lowers it. All this is at 0 K, for perfectly ordered crystals, without zero-point energy, spin–orbit coupling, a Hubbard U or long-range dispersion forces. VASP gives the energies, forces and stresses, and our own optimiser moves the atoms and the cell, with the stress corrected for the finite cutoff."}, "structure": {"cell": {"a": 8.35, "b": 6.733, "c": 4.988}, "sites": [["Cu", "4a", 0, 0, 0], ["S", "4c", 0.185, 0.25, 0.4356], ["O", "4c", 0.1263, 0.25, 0.7101], ["O", "4c", 0.3704, 0.25, 0.4316], ["O", "8d", 0.139, 0.066, 0.2922]], "relaxed_in": "AM05", "starting_structure": "a measured one from the Crystallography Open Database", "before_relaxation": {"space_group": "Pnma", "cell": {"a": 8.409, "b": 6.709, "c": 4.833}, "sites": [["Cu", "4a", 0, 0, 0], ["S", "4c", 0.1836, 0.25, 0.4498], ["O", "4c", 0.1293, 0.25, 0.7353], ["O", "4c", 0.3646, 0.25, 0.4385], ["O", "8d", 0.1328, 0.0674, 0.3083]]}}, "values": {"volume_Å3_per_atom": 11.68, "density_g_per_cm3": 3.78, "band_gap_eV": 0.3, "least_direct_gap_eV": 0.43, "magnetic_order": "antiferromagnetic", "net_spin_moment_μB_per_formula_unit": 0.0, "largest_atomic_spin_moment_μB": 0.52}, "measured": ["Measured at an unlisted temperature: a = 8.409 Å, b = 6.709 Å and c = 4.833 Å (Wildner and Giester, Mineralogy and Petrology, 1988; COD 9009830). The relaxed volume is 2.9% larger. In the measured cell, the relaxed fractional coordinates put every atom within 0.13 Å of its measured place."], "notes_on_the_results": {"notes": ["Relaxed CuSO₄: space group Pnma, 24 atoms in the primitive cell, 11.68 Å³ per atom, 3.78 g/cm³", "Neighbours: Cu has 6 O (2 at 1.92, 2 at 2.03 and 2 at 2.46 Å) [CuO₆ octahedron, uneven bonds, angles 76 to 104°]. S has 4 O (1 at 1.45, 2 at 1.48 and 1 at 1.55 Å). O1 has 1 S at 1.45 Å and 2 Cu at 2.46 Å. O2 has 1 S at 1.55 Å and 2 Cu at 2.03 Å. O3 has 1 S at 1.48 Å and 1 Cu at 1.92 Å (S–O–Cu 136°). The shortest Cu–Cu distance is 3.37 Å.", "Elemental S couldn't be calculated in AM05, so there is no formation energy.", "Elemental O couldn't be calculated in AM05, so there is no formation energy.", "Magnetism: antiferromagnetic, with no net moment. Spins are opposed in all of the Cu–Cu pairs at 3.37 Å and in none at 4.86 Å. The spins form alternating (010) layers, 3.4 Å apart. The moments within atomic spheres, whose radii are about 0.4 of each atom's shortest bond and so grow with it, are Cu ±0.52 μB.", "This is the lowest state found from 13 collinear starts. On the structure relaxed from parallel spins, rougher runs with fewer k-points give the states these energies in meV per Cu, by the share of Cu–Cu pairs that are opposed: this order (all at 3.35 Å, none at 4.87 Å and none at 4.94 Å), −40; all at 3.35 Å, half at 4.87 Å and all at 4.94 Å, −39; all at 3.35 Å, half at 4.87 Å and none at 4.94 Å, −35; half at 3.35 Å, half at 4.87 Å and all at 4.94 Å, −29; parallel, 0. With each relaxed and with the full k-points, this state lies 44 meV per Cu below parallel spins. The list leaves out further states, from −29 up.", "Band gap (AM05): 0.30 eV, indirect, from Γ to the zone-boundary point k = (0, 0.5, 0). The least direct gap is 0.43 eV, at a point near k = (0.25, 0.25, 0). Here k is in the reciprocal axes of the conventional cell."]}, "run_times": {"this_calculation": ["VASP, AM05 single point, 18 runs: from 4.6 min (48 atoms, 32 k-points, spin-polarised, light settings) to 1.8 h (48 atoms, 24 k-points, spin-polarised, light settings) on 32 vCPUs, summing to 11 h.", "The learned potential PET-OMat, finite-difference Hessian to precondition DFT's relaxation, 2 runs (24 atoms): 10 s each on 4 vCPUs.", "VASP, AM05 relaxation, 2 runs (24 atoms, spin-polarised): 34 min (36 k-points, 4 steps) and 2.1 h (72 k-points, 6 steps) on 32 vCPUs (AMD EPYC).", "VASP, AM05 single point with band energies (24 atoms, 72 k-points, bands at 253 k-points, spin-polarised): 87 min on 32 vCPUs (AMD EPYC).", "Together these used 483 vCPU-hours."]}}